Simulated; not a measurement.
{"formula": "Ca2NF", "space_group": "I4_1/amd", "property": "Bader charges", "method": {"name": "r²SCAN, with Bader's analysis of the density", "program": "our DFT code", "known_error": "In our tests on over 100 crystals, our DFT code's and VASP's mean charges of an element differed by 0.01 e in the median, and by about 0.3 e at most, in perchlorates, where our DFT code's match a calculation with all the electrons."}, "notes": ["A Bader charge is not an oxidation state: in a salt it's usually smaller, and in an alloy it also counts how the atoms share the space.", "Our own script averages the atoms' charges, and gives any maximum of the density on a bond between two like atoms of a non-metal or metalloid to those atoms.", "The remaining notes are on the crystal's structure and ground state.", "The gap in r²SCAN is typically 20 to 30% too narrow, by our tests."], "values": {"mean_charges_e": {"Ca": 1.46, "N": -2.03, "F": -0.9}, "mean_basin_volumes_Å3": {"Ca": 12.7, "N": 20.5, "F": 15.3}}, "structure": {"origin_choice": 2, "cell": {"a": 4.878, "c": 10.276}, "sites": [["Ca", "8e", 0, 0.25, 0.1043], ["N", "4a", 0, 0.75, 0.125], ["F", "4b", 0, 0.25, 0.375]], "relaxed_in": "r²SCAN", "starting_structure": "a calculated one from the Alexandria database"}, "ground_state": {"method": "r²SCAN", "program": "our DFT code", "energy_above_hull_meV_per_atom": 0, "magnetic_order": "none"}, "run_times": {"this_property": ["Our DFT code, r²SCAN single point with Bader charges (8 atoms, 400 k-points): 9 s on 4 vCPUs (AMD EPYC)."]}}